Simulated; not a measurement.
{"formula": "La2CuSbS5", "space_group": "Cmc2_1", "property": "orbital make-up of the electronic states", "method": {"name": "r²SCAN, with Löwdin's projections of the states", "program": "our DFT code", "known_error": "In our tests on 61 crystals, our DFT code and VASP agreed within 0.05 eV on a centre and 1 point on a share nine times in ten, but another choice of orbitals often changes a share by 10 to 60% of itself, and typically moves a centre by 0.1 eV, or by 0.3 for an early metal's d and 0.7 for a metal's p."}, "notes": ["Our DFT code projects the states on free atoms' orbitals, made orthogonal by Löwdin's method, and our own script averages over energy, so counts and shares are approximate.", "A shell's centre is the mean energy of the middle 80% of its filled states, over all its element's atoms, and its marks are the means around their 10% and 90% points. Its count includes its share of the bonds, so a formally empty shell has one too.", "Energies are from the valence-band top, and states are counted down to −12 eV, or −17 for La 5d, Sb 5s, Sb 5p and S 3p. A shell may have gaps between its marks, so its centre is a mean and needn't be a level. Weight in a distant band can pull a mark far out, and the centre too.", "The shares of the highest filled and the lowest empty state are means over any states that are degenerate with them. Those within 0.3 eV can differ, since a flatter band nearby can outweigh that state.", "The rest of the states lies in shells that aren't named, such as most elements' outer s, or in no orbital, as between the atoms. Most metals' empty p shells aren't projected on, so their neighbours' counts and shares take in part of that weight.", "The d shell of La is wide enough to take in part of the neighbours' states, so its weight in the filled states can be too high.", "The f shell of La is empty in the free atom, so its count is mixed in from other states, and its weight in the filled states depends much on the projection.", "r²SCAN puts the empty f levels of La too low, so their share of the lowest empty states can be too high.", "These states are calculated without spin–orbit coupling, which would split Sb 5p.", "The remaining notes are on the crystal's structure and ground state.", "r²SCAN puts Cu's and Ag's filled d levels too high, so such a compound's gap is typically 0.6 to 1.1 eV too narrow, and can close."], "caution": "The crystal's structure or ground state is in some doubt; see the notes after the results.", "values": {"filled_shells": {"La 5d": {"electrons_per_atom": 1.7, "centre_eV": null, "lower_mark_eV": null, "upper_mark_eV": -1.6}, "La 4f": {"electrons_per_atom": 0.2, "centre_eV": -2.16, "lower_mark_eV": -4.2, "upper_mark_eV": -0.5}, "Cu 3d": {"electrons_per_atom": 9.7, "centre_eV": -2.45, "lower_mark_eV": -4.1, "upper_mark_eV": -1.2}, "Sb 5s": {"electrons_per_atom": 1.9, "centre_eV": -8.44, "lower_mark_eV": -13.9, "upper_mark_eV": -0.7}, "Sb 5p": {"electrons_per_atom": 2.3, "centre_eV": null, "lower_mark_eV": null, "upper_mark_eV": -2.1}, "S 3p": {"electrons_per_atom": 4.7, "centre_eV": -3.21, "lower_mark_eV": -5.3, "upper_mark_eV": -1.3}}, "shares_within_0.3_eV_of_the_valence_band_top_percent": {"S 3p": 58, "Sb 5s": 13, "Cu 3d": 12, "La 5d": 5, "Sb 5p": 3, "La 4f": 3, "the rest": 5}, "shares_within_0.3_eV_of_the_conduction_band_bottom_percent": {"Sb 5p": 36, "La 5d": 23, "S 3p": 18, "La 4f": 7, "Cu 3d": 2, "the rest": 14}, "shares_of_the_highest_filled_state_percent": {"S 3p": 59, "Sb 5s": 14, "Cu 3d": 9, "La 5d": 6, "Sb 5p": 5, "La 4f": 3, "the rest": 5}, "shares_of_the_lowest_empty_state_percent": {"Sb 5p": 39, "La 5d": 25, "S 3p": 16, "La 4f": 5, "Cu 3d": 1, "the rest": 14}}, "structure": {"cell": {"a": 4.065, "b": 17.515, "c": 11.884}, "sites": [["La", "4a", 0, 0.119, 0], ["La", "4a", 0, 0.1237, 0.3713], ["Cu", "4a", 0, 0.2479, 0.5665], ["Sb", "4a", 0, 0.4072, 0.2033], ["S", "4a", 0, 0.0317, 0.6041], ["S", "4a", 0, 0.2988, 0.3719], ["S", "4a", 0, 0.3083, 0.0291], ["S", "4a", 0, 0.3518, 0.6816], ["S", "4a", 0, 0.495, 0.3867]], "relaxed_in": "r²SCAN", "starting_structure": "a calculated one from the Alexandria database"}, "ground_state": {"method": "r²SCAN", "program": "our DFT code", "energy_above_hull_meV_per_atom": 92, "magnetic_order": "none"}, "notes_on_the_results": {"notes": ["Part of La 5d lies far down, among the s bands, which pull its lower mark down to −12.2 eV, and can pull its centre too, which comes out at −4.15 eV, so neither is given as a value.", "Part of Sb 5p lies far down, among the s bands, which pull its lower mark down to −12.6 eV, and can pull its centre too, which comes out at −5.27 eV, so neither is given as a value.", "The remaining notes are on the crystal's structure and ground state.", "Another structure of this formula, one from the Materials Project in space group Ima2, lies 90 meV per atom below the crystal."]}, "run_times": {"this_property": ["Our DFT code, r²SCAN single point with density of states (18 atoms, 192 k-points, 980-point k-mesh for the density of states): 1.8 min on 16 vCPUs (AMD EPYC)."]}}